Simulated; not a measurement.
{"formula": "Ba2SrSiO", "space_group": "P4/mmm", "property": "plasma frequency and Fermi velocity", "method": {"name": "r²SCAN+rVV10", "program": "The DFT code and BoltzTraP2 26.3.1", "known_error": "In our tests on 28 metals, its plasma frequencies missed the measured ones by 13% in the median and were mostly too high, most of all in the magnets Fe and FeSn, at 1.7 and 2.6 times the measured."}, "caution": "Some of these results are doubtful; see the notes after them.", "structure": {"cell": {"a": 5.31, "c": 5.103}, "sites": [["Ba", "2e", 0, 0.5, 0.5], ["Sr", "1a", 0, 0, 0], ["Si", "1c", 0.5, 0.5, 0], ["O", "1b", 0, 0, 0.5]], "relaxed_in": "r²SCAN+rVV10", "starting_structure": "a calculated one from the Alexandria database"}, "values": {"plasma_frequency_eV": null, "rms_fermi_velocity_1e5_m_per_s": null, "resistivity_times_mean_free_path_1e-16_ohm_m2": null}, "ground_state": {"method": "r²SCAN+rVV10", "program": "dft", "energy_above_hull_meV_per_atom": 78, "magnetic_order": "none"}, "notes_on_the_results": {"notes": ["BoltzTraP2 interpolated the bands from 16380 irreducible k-points. The sums over the Fermi surface are at 300 K, without spin–orbit coupling. The plasma frequency is Drude's, unscreened. All electrons are taken to have one mean free path λ, which isn't calculated. Correlations that make electrons heavier are left out. The figures below failed a check, so they are only a guide, and aren't given as values.", "The plasma frequency is 0.31 eV in the ab plane and 0.55 along c, with a root mean square of 0.41. The root-mean-square velocity is 3.63 × 10⁵ m/s. On their own k-mesh, these sums have 0.014 states per eV and atom at the Fermi level.", "The resistivity times λ is 1800 × 10⁻¹⁶ Ω m² in the ab plane and 646 along c, with a harmonic mean of 1100. A product of over 999 isn't given as a value, since it is only rough, and the k-mesh's noise can make it far too low.", "With under 0.02 states per eV and atom at the Fermi level the sums are unsure, since the k-meshes may miss or misjudge such small pockets of carriers.", "The remaining notes are on the crystal's structure and ground state.", "The ground state's bands, in r²SCAN+rVV10, touch or overlap only slightly, and that functional can close a real gap."]}, "run_times": {"this_property": ["r²SCAN+rVV10 single point with band energies, 2 runs (5 atoms, 320 k-points): 9 s (bands at 60 k-points) and 10 s (bands at 150 k-points) on 4 vCPUs (AMD EPYC).", "r²SCAN+rVV10 single point with band energies, 18 runs (5 atoms, 320 k-points): from 4 s (bands at 320 k-points) to 51 s (bands at 2,730 k-points) on 16 vCPUs, summing to 4.8 min.", "BoltzTraP2, band interpolation and Boltzmann transport, 5 runs (5 atoms, 8 bands): from 2 s (60 irreducible k-points) to 32 s (2,197 irreducible k-points) on 4 vCPUs (AMD EPYC), summing to 46 s.", "BoltzTraP2, band interpolation and Boltzmann transport, 2 runs (5 atoms, 8 bands): 3.1 min (6,003 irreducible k-points) and 23 min (16,380 irreducible k-points) on 32 vCPUs.", "Together these used 15 vCPU-hours."]}}